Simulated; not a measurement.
{"formula": "CsNdTa2O7", "space_group": "P4/mmm", "property": "band gap under pressure", "method": {"name": "r²SCAN, from cells of slightly less and more volume with the shape and atoms relaxed, at 0 K", "program": "our DFT code", "known_error": "In our tests of r²SCAN on nine mostly stiff crystals without moments, the gap's dE/d ln V was on average 1.0 eV from the measured one and its dE/dP 7 meV per GPa, though a soft crystal's error per GPa can be many times that; none of those tests used our PAW files with 4f in the core."}, "notes": ["With 4f held in the core, the band edges are those of the other electrons, and the real crystal may have a 4f level between them.", "The slopes leave out spin–orbit coupling, which can change them.", "The remaining notes are on the crystal's structure and ground state.", "Nd is calculated as trivalent, with its 4f electrons held in the core, so their moment and levels are left out. Its PAW file is pslibrary's, regenerated with an added f projector that was set by agreement with VASP.", "The gap in r²SCAN is usually too narrow, but the 4f levels that are left out, above all Pr's and Tb's, can really lie inside a wide gap, and make the real one narrower still.", "The ground state's values with spin–orbit coupling are our DFT code's without it, plus the changes that VASP finds in r²SCAN, since our DFT code can't add it with our PAW files that hold 4f electrons in the core."], "caution": "Some of these results are doubtful; see the notes after them.", "values": {"gap_slope_with_pressure_meV_per_GPa": 7.5, "gap_slope_with_log_volume_eV": -0.59, "least_direct_gap_slope_with_log_volume_eV": 1.27, "hydrostatic_bulk_modulus_GPa": 78.7}, "structure": {"cell": {"a": 3.882, "c": 11.376}, "sites": [["Cs", "1a", 0, 0, 0], ["Nd", "1b", 0, 0, 0.5], ["Ta", "2h", 0.5, 0.5, 0.3036], ["O", "1d", 0.5, 0.5, 0.5], ["O", "2h", 0.5, 0.5, 0.1467], ["O", "4i", 0, 0.5, 0.3417]], "relaxed_in": "r²SCAN", "starting_structure": "a calculated one from the Open Quantum Materials Database"}, "ground_state": {"method": "r²SCAN", "program": "our DFT code", "energy_above_hull_meV_per_atom": 32, "band_gap_eV": 2.62, "band_gap_with_spin_orbit_eV": 2.59, "magnetic_order_without_4f_moments": "none"}, "notes_on_the_results": {"notes": ["With 2% less and more volume (steps of 0.02 in ln V), and the shape and atoms relaxed, the pressure changes by +1.67 and −1.48 GPa, which is a bulk modulus of 78.7 GPa. Each 1% of volume changes a by 0.17% and c by 0.65%.", "The r²SCAN gap changes by +12 meV when squeezed and by −12 meV when stretched, so dE/d ln V is −0.59 eV and dE/dP is 7.5 meV per GPa.", "The least direct gap changes by −28 meV when squeezed and by +23 meV when stretched, so its dE/d ln V is 1.27 eV and its dE/dP is −16.2 meV per GPa.", "A slope of under 1 eV in the volume is within the method's error, so even its sign is unsure."]}, "run_times": {"this_property": ["Our DFT code, r²SCAN relaxation in a fixed cell, 5 runs (11 atoms, 256 k-points): from 8 s (2 steps) to 16 s (6 steps) on 16 vCPUs (AMD EPYC), summing to 59 s.", "Our DFT code, r²SCAN single point with band energies, 3 runs (11 atoms, 50 k-points, bands at 24 k-points): 8 to 10 s each on 4 vCPUs (AMD EPYC), summing to 27 s.", "Together these used 18 vCPU-minutes."]}}